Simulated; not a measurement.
{"formula": "SrFeNiP2", "space_group": "I-4m2", "property": "magnetic moments under pressure", "method": {"name": "r²SCAN, from cells of slightly less and more volume with the shape and atoms relaxed, at 0 K", "program": "dft", "known_error": "In our tests of r²SCAN on three strongly magnetic metals, the net moment's fall with pressure was within 12% of the measured one in two of them, but three times too small in YFe₂, and in 29 crystals whose d ln m/d ln V was 1 or more, another meta-GGA found no magnetic order in half, and typically differed by a factor of two in the rest."}, "notes": ["The remaining notes are on the crystal's structure and ground state.", "r²SCAN can give a metal moments that are too large, or that the real one lacks, and can choose the wrong order."], "values": {"log_moment_slope_with_log_volume": 0.91, "hydrostatic_bulk_modulus_GPa": 76.7}, "structure": {"cell": {"a": 3.858, "c": 11.53}, "sites": [["Sr", "2a", 0, 0, 0], ["Fe", "2c", 0, 0.5, 0.25], ["Ni", "2d", 0, 0.5, 0.75], ["P", "4e", 0, 0, 0.3496]], "relaxed_in": "r²SCAN", "starting_structure": "a calculated one from the Alexandria database"}, "ground_state": {"method": "r²SCAN", "program": "dft", "energy_above_hull_meV_per_atom": 0, "magnetic_order": "antiferromagnetic"}, "notes_on_the_results": {"notes": ["With 2% less and more volume (steps of 0.02 in ln V), and the shape and atoms relaxed, in the same magnetic order, the pressure changes by +1.60 and −1.47 GPa, which is a bulk modulus of 76.7 GPa. Each 1% of volume changes a by 0.24% and c by 0.51%.", "The integral of the spin density's size, which is 0.56 μB per atom, changes by −1.85% when squeezed and by +1.79% when stretched, so d ln m/d ln V is 0.91."]}, "run_times": {"this_property": ["r²SCAN relaxation in a fixed cell, 6 runs (10 atoms, 640 k-points, spin-polarised): from 21 s (1 step) to 52 s (3 steps) on 16 vCPUs (AMD EPYC), summing to 3.8 min."]}}